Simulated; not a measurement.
{"formula": "W(BO3)2", "space_group": "C2/m", "property": "band gap under pressure", "method": {"name": "r²SCAN+rVV10, from cells of slightly less and more volume with the shape and atoms relaxed, at 0 K", "program": "dft", "known_error": "In our tests of r²SCAN on nine mostly stiff crystals without moments, the gap's dE/d ln V was on average 1.0 eV from the measured one and its dE/dP 7 meV per GPa, though a soft crystal's error per GPa can be many times that."}, "notes": ["Its molecules, chains or layers are only weakly bound to one another, so the modulus, and any slope per GPa, is rough.", "The slopes leave out spin–orbit coupling, which can change them.", "The remaining notes are on the crystal's structure and ground state.", "The gap in r²SCAN+rVV10 is typically 20 to 30% too narrow, by our tests."], "caution": "Some of these results are doubtful; see the notes after them.", "values": {"gap_slope_with_pressure_meV_per_GPa": 46.7, "gap_slope_with_log_volume_eV": -1.3, "least_direct_gap_slope_with_log_volume_eV": -1.3, "hydrostatic_bulk_modulus_GPa": 27.7}, "structure": {"cell": {"a": 8.718, "b": 5.022, "c": 4.888, "beta": 97.69}, "sites": [["W", "2a", 0, 0, 0], ["B", "4i", 0.3392, 0, 0.2285], ["O", "4i", 0.185, 0, 0.2549], ["O", "8j", 0.0847, 0.2653, 0.7897]], "relaxed_in": "r²SCAN+rVV10", "starting_structure": "a calculated one from the Alexandria database"}, "ground_state": {"method": "r²SCAN+rVV10", "program": "dft", "energy_above_hull_meV_per_atom": 127, "band_gap_eV": 1.93, "band_gap_with_spin_orbit_eV": 1.88, "magnetic_order": "none"}, "notes_on_the_results": {"notes": ["With 2% less and more volume (steps of 0.02 in ln V), and the shape and atoms relaxed, the pressure changes by +0.62 and −0.49 GPa, which is a bulk modulus of 27.7 GPa. Each 1% of volume changes a by 0.07%, b by 0.06% and c by 0.76%, and the angles too.", "The r²SCAN+rVV10 gap changes by +27 meV when squeezed and by −25 meV when stretched, so dE/d ln V is −1.30 eV and dE/dP is 46.7 meV per GPa.", "The gap stays direct, so the least direct gap has nearly the same slope.", "A small strain leads to a lower energy, so the structure may be unstable, and these results are for it with its symmetry kept."]}, "run_times": {"this_property": ["r²SCAN+rVV10 relaxation in a fixed cell, 9 runs (9 atoms, 360 k-points): from 8 s (1 step) to 70 s (7 steps) on 16 vCPUs, summing to 4.7 min.", "r²SCAN+rVV10 single point with band energies, 3 runs (9 atoms): from 15 s (96 k-points, bands at 75 k-points) to 15 s (90 k-points, bands at 74 k-points) on 4 vCPUs (AMD EPYC), summing to 45 s.", "Together these used 79 vCPU-minutes."]}}